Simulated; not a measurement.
{"formula": "CaAg2F4", "space_group": "Cmmm", "property": "surface energy and band edges", "of": {"face": "(2 4 1)", "termination": "2 F, with CaAg2 at 0.17 Å beneath it as cut"}, "method": {"name": "r²SCAN on a slab, with HSE06 for the band edges that are marked so", "program": "dft", "known_error": "In our tests on ten faces, ionisation energies were on average 0.4 eV off in HSE06 and 0.8 in r²SCAN, and up to 1.1 and 1.7 too low (MgO), and seven faces' affinities 0.3 and 0.4 eV off on average, and up to 0.9 and 1.2; the surface energy is untested."}, "notes": ["The cut breaks 11.7 Ag–F (2.46 to 2.52 Å) and 5.8 Ca–F (2.24 to 2.26 Å) bonds per nm², for the two new faces together.", "The slab is bare and stoichiometric. A learned potential (PET-OMat) chose its cut and starting positions, from which r²SCAN relaxed it, with its middle held. A reconstruction may have been missed.", "The remaining notes are on the crystal's structure and ground state.", "r²SCAN puts Cu's and Ag's filled d levels too high, so such a compound's gap is typically 1 to 2 eV too narrow, and can close."], "caution": "Some of these results are doubtful; see the notes after them.", "structure": {"cell": {"a": 6.664, "b": 10.002, "c": 3.592}, "sites": [["Ag", "4e", 0.25, 0.25, 0], ["Ca", "2c", 0.5, 0, 0.5], ["F", "4g", 0.293, 0, 0], ["F", "4j", 0, 0.2762, 0.5]], "relaxed_in": "r²SCAN", "starting_structure": "a calculated one from the Alexandria database", "slab": {"atoms": 63, "thickness_A": 15.7, "surface_cell": {"a": 7.0, "b": 9.8, "gamma": 87.0}}}, "values": {"surface_energy_J_per_m2": 0.3, "ionisation_energy_eV": 6.12, "electron_affinity_eV": 4.68, "ionisation_energy_hse06_eV": 7.18, "electron_affinity_hse06_eV": 4.31, "gap_at_face_eV": 1.44, "tensile_surface_stress_averaged_over_directions_N_per_m": 0.1, "outer_atoms_move_out_from_slab_middle_A": {"F": {"least": -0.07, "greatest": 0.04}}}, "ground_state": {"method": "r²SCAN", "program": "dft", "energy_above_hull_meV_per_atom": 128, "magnetic_order": "none"}, "notes_on_the_results": {"notes": ["Relaxing forms new Ca–F bonds of 2.22 Å in place of severed ones.", "It moves Ag atoms by up to 2.1 Å, so the values are of a face that has rearranged, and may no longer end as it was cut.", "The surface stress isn't converged with thickness: a thinner slab gives 0.3 N/m."]}, "run_times": {"this_property": ["The learned potential PET-OMat, first guess at the structure, which DFT may not use (7 atoms): 10 s on 4 vCPUs (AMD EPYC).", "The learned potential PET-OMat, screening and relaxations of candidate slabs, 3 runs (at most 128 atoms): from 76 s (1 face) to 6.8 min (13 faces) on 16 vCPUs, summing to 10 min.", "r²SCAN relaxation in a fixed cell, 5 runs (cell with vacuum): from 27 s (42 atoms, 6 k-points, 9 steps) to 89 s (63 atoms, 6 k-points, 8 steps) on 16 vCPUs, summing to 3.9 min.", "r²SCAN single point, 5 runs (cell with vacuum): from 9 s (42 atoms, 4 k-points) to 51 s (63 atoms, 9 k-points) on 16 vCPUs, summing to 1.8 min.", "r²SCAN single point, 4 runs: from 4 s (7 atoms, 90 k-points) to 20 s (35 atoms, 9 k-points, cell with vacuum) on 4 vCPUs (AMD EPYC), summing to 35 s.", "r²SCAN single point with band energies, 2 runs (9 k-points, cell with vacuum): 22 s (56 atoms, bands at 13 k-points) and 39 s (63 atoms, bands at 17 k-points) on 16 vCPUs (AMD EPYC).", "r²SCAN single point with band energies, 2 runs (7 atoms, bands at 1 k-point): 4 s (128 k-points) and 4 s (60 k-points) on 4 vCPUs (AMD EPYC).", "HSE06 single point with band energies (7 atoms, 128 k-points, bands at 1 k-point): 12 s on 16 vCPUs (AMD EPYC).", "HSE06 single point (42 atoms, 4 k-points, cell with vacuum): 55 s on 16 vCPUs (AMD EPYC).", "Together these used 4.9 vCPU-hours.", "These runs were for 3 cuts of its faces together."]}}